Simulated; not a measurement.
{"formula": "Ca2Pd6As2P3", "space_group": "I4/mmm", "property": "plasma frequency and Fermi velocity", "method": {"name": "r²SCAN", "program": "The DFT code and BoltzTraP2 26.3.1", "known_error": "In our tests on 28 metals, its plasma frequencies missed the measured ones by 13% in the median and were mostly too high, most of all in the magnets Fe and FeSn, at 1.7 and 2.6 times the measured."}, "notes": ["BoltzTraP2 interpolated the bands from 641 irreducible k-points. The sums over the Fermi surface are at 300 K, without spin–orbit coupling. The plasma frequency is Drude's, unscreened. All electrons are taken to have one mean free path λ, which isn't calculated. Correlations that make electrons heavier are left out."], "structure": {"cell": {"a": 4.157, "c": 25.778}, "sites": [["Ca", "4e", 0, 0, 0.1553], ["Pd", "4d", 0, 0.5, 0.25], ["Pd", "8g", 0, 0.5, 0.0534], ["As", "4e", 0, 0, 0.3904], ["P", "2a", 0, 0, 0], ["P", "4e", 0, 0, 0.301]], "relaxed_in": "r²SCAN", "starting_structure": "a calculated one, made by putting other elements into a structure from the Materials Project or the Crystallography Open Database and relaxing it with the learned potential PET-OMat"}, "values": {"plasma_frequency_eV": 4.34, "rms_fermi_velocity_1e5_m_per_s": 5.61, "resistivity_times_mean_free_path_1e-16_ohm_m2": 15.0, "lowest_plasma_frequency_eV": 3.75, "highest_plasma_frequency_eV": 4.6, "resistivity_times_mean_free_path_along_best_axis_1e-16_ohm_m2": 13.1, "resistivity_times_mean_free_path_along_worst_axis_1e-16_ohm_m2": 20.9}, "ground_state": {"method": "r²SCAN", "program": "dft", "energy_above_hull_meV_per_atom": 50, "magnetic_order": "none"}, "notes_on_the_results": {"notes": ["The plasma frequency is 4.60 eV in the ab plane and 3.75 along c, with a root mean square of 4.34. On their own k-mesh, these sums have 0.39 states per eV and atom at the Fermi level.", "The resistivity times λ is 13.1 × 10⁻¹⁶ Ω m² in the ab plane and 20.9 along c, with a harmonic mean of 15.0."]}, "run_times": {"this_property": ["r²SCAN single point with band energies (13 atoms, 200 k-points, bands at 45 k-points): 29 s on 4 vCPUs (AMD EPYC).", "r²SCAN single point with band energies, 6 runs (13 atoms, 200 k-points): from 14 s (bands at 106 k-points) to 31 s (bands at 641 k-points) on 16 vCPUs (AMD EPYC), summing to 2.4 min.", "BoltzTraP2, band interpolation and Boltzmann transport, 4 runs (13 atoms, 7 bands): from 4 s (45 irreducible k-points) to 6 s (641 irreducible k-points) on 4 vCPUs (Intel Xeon), summing to 19 s.", "Together these used 41 vCPU-minutes."]}}